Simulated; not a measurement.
{"formula": "Na2PuHf2Se6", "space_group": "C2/m", "property": "relaxed structure and formation energy", "method": {"name": "r²SCAN+rVV10", "program": "dft", "known_error": "On compounds of Pa to Cm in our tests, with or without rVV10, it missed over 50 measured formation enthalpies by 0.07 to 0.08 eV per atom and 147 volumes by 2.2% on average."}, "notes": ["A learned potential took the relaxation's first steps, and DFT finished it. No distortion of lower symmetry was looked for, except any that an order of spins or orbitals brings, so the crystal may be unstable against one.", "The values with spin–orbit coupling rest on a further run, with no atom moved and the spins started along c. All the others leave it out. With Pa to Cm we haven't tested the coupling's effect on the formation energy against measurement, and it can differ much between functionals and between programs.", "The hull is built from a list of measured and predicted phases of these elements, in the same method. Most of those were relaxed by a learned potential and then loosely by DFT, which in a few left the potential's cell as it was.", "In our tests the cohesive energies of 22 transition metals missed by 0.4 eV per atom on average, and a compound carries its elements' errors in proportion.", "In our tests the cohesive energies of Th to Cm missed by up to 1 eV per atom.", "The density takes Pu's mass number as 244.", "The states at the Fermi level are averaged over about 0.1 eV.", "A label such as Se1 counts that element's sites, in the structure's order.", "Our list of phases has no other structure of this formula, so none was compared.", "A partly filled 5f shell has several states in r²SCAN, and a calculation can end in one that is up to 0.1 eV per atom above the lowest, with another gap and another ranking of the magnetic orders. In our tests, r²SCAN's volumes for metals with moments on plutonium ran from 6% too small to 10% too large.", "The moments on plutonium are the spins alone, without the orbital moment, which opposes the spin and is usually as large or larger. The real moments on plutonium, and their order, may be quite different, and in many such metals they vanish. With five 5f electrons plutonium's real moment is about 1 μB at most, and with six it is zero, so a larger spin here doesn't mean a larger real moment.", "Plutonium has no stable isotope, so this crystal is radioactive.", "DFT can miss strong correlation in the 5f bands of plutonium, so the real states at the Fermi level may be quite different.", "r²SCAN+rVV10 can give a metal moments that are too large, or that the real one lacks, and can choose the wrong order."], "caution": "Some of these results are doubtful; see the notes after them.", "structure": {"cell": {"a": 6.759, "b": 11.948, "c": 7.247, "beta": 107.8}, "sites": [["Na", "4g", 0, 0.1588, 0], ["Pu", "2c", 0, 0, 0.5], ["Hf", "4h", 0, 0.334, 0.5], ["Se", "4i", 0.2868, 0, 0.2711], ["Se", "8j", 0.2494, 0.1794, 0.7262]], "relaxed_in": "r²SCAN+rVV10", "before_relaxation": {"source": "a calculated one from the Alexandria database", "space_group": "C2/m", "cell": {"a": 6.81, "b": 11.938, "c": 7.46, "beta": 107.35}, "sites": [["Na", "4g", 0, 0.1604, 0], ["Pu", "2c", 0, 0, 0.5], ["Hf", "4h", 0, 0.3333, 0.5], ["Se", "4i", 0.2866, 0, 0.2781], ["Se", "8j", 0.2485, 0.1782, 0.7211]]}}, "values": {"formation_energy_eV_per_atom": -1.585, "energy_above_hull_meV_per_atom": 37, "cohesive_energy_eV_per_atom": 4.82, "band_gap_eV": 0.0, "states_at_fermi_level_per_eV_per_atom": 0.35, "unenhanced_sommerfeld_coefficient_mJ_per_K2_per_mol_of_atoms": 0.82, "density_g_per_cm3": 6.68, "volume_Å3_per_atom": 25.33, "magnetic_order": "antiferromagnetic", "kind_of_order_is_decided_in_this_method": false, "net_moment_μB_per_formula_unit": 0.0, "formation_energy_with_spin_orbit_eV_per_atom": -1.573, "band_gap_with_spin_orbit_eV": 0.0, "states_at_fermi_level_with_spin_orbit_per_eV_per_atom": 0.35, "dimensions_of_bonding": 3, "is_polar": false, "nearest_neighbours_Å": {"Hf–Se": 2.69, "Pu–Se": 2.9, "Na–Se": 2.91}, "neighbours": {"Na": "6 Se (2 at 2.91 and 4 at 2.98 Å) [NaSe₆ octahedron, angles 80 to 101°]", "Pu": "6 Se (4 at 2.90 and 2 at 2.91 Å) [PuSe₆ octahedron, angles 85 to 95°]", "Hf": "6 Se (2 at 2.69 and 4 at 2.70 Å) [HfSe₆ octahedron, angles 86 to 96°]", "Se1": "2 Hf at 2.70 Å, 1 Pu at 2.91 Å and 2 Na at 2.98 Å", "Se2": "2 Hf at 2.69 and 2.70 Å, 1 Pu at 2.90 Å and 2 Na at 2.91 and 2.98 Å"}, "shortest_distances_of_other_pairs_Å": {"Na–Na": 3.79, "Pu–Hf": 3.92, "Hf–Hf": 3.93}, "lowest_mixture_of_other_formulas": [{"formula": "NaHf2Se4", "space_group": "C2/m", "share_of_atoms": 0.424, "formation_energy_eV_per_atom": -1.52, "structure_is_from": "Alexandria"}, {"formula": "Na2HfSe3", "space_group": "C2/m", "share_of_atoms": 0.364, "formation_energy_eV_per_atom": -1.529, "structure_is_by_analogy": true}, {"formula": "Pu3Se4", "space_group": "I-43d", "share_of_atoms": 0.212, "formation_energy_eV_per_atom": -1.984, "structure_is_from": "the Materials Project"}], "energy_above_that_mixture_meV_per_atom": 37}, "notes_on_the_results": {"notes": ["Through its 6 Se, Na shares edges with 3 Na, 2 Pu and 4 Hf, and corners with 2 Pu and 4 Hf. Through its 6 Se, Pu shares edges with 4 Na and 6 Hf, and corners with 4 Na. Through its 6 Se, Hf shares edges with 4 Na, 3 Pu and 3 Hf, and corners with 4 Na.", "The formation energy is relative to bcc Na, distorted δ-Pu (not its usual form, antiferromagnetic in r²SCAN+rVV10, unlike the real metal), hcp Hf and trigonal Se.", "The magnetic order is undecided, since the lowest states are too close to rank with confidence."]}, "run_times": {"relaxation_and_ground_state": ["The learned potential PET-OMat, first guess at the structure, which DFT may not use (11 atoms): 7 s on 4 vCPUs (AMD EPYC).", "r²SCAN+rVV10 single point (11 atoms, 40 k-points, spin-polarised): 5.4 min on 4 vCPUs (Intel Xeon).", "r²SCAN+rVV10 single point, 12 runs (spin-polarised): from 42 s (11 atoms, 192 k-points, light settings) to 6.2 min (44 atoms, 48 k-points, light settings) on 16 vCPUs, summing to 34 min.", "r²SCAN+rVV10 relaxation (11 atoms, 180 k-points, spin-polarised, 6 steps): 7.5 min on 16 vCPUs (Intel Xeon).", "r²SCAN+rVV10 single point with band energies (22 atoms, 180 k-points, bands at 151 k-points, spin-polarised): 9.2 min on 16 vCPUs (Intel Xeon).", "r²SCAN+rVV10 single point with density of states (22 atoms, 45 k-points, 360-point k-mesh for the density of states, spin-polarised): 3.2 min on 16 vCPUs (Intel Xeon).", "r²SCAN+rVV10+SOC single point with density of states (22 atoms, 45 k-points, 360-point k-mesh for the density of states): 46 min on 16 vCPUs (Intel Xeon).", "Together these used 27 vCPU-hours."]}}